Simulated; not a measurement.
{"formula": "SrHfF6", "space_group": "Cmme", "property": "spin–orbit splittings at the band edges", "method": {"name": "r²SCAN with spin–orbit coupling", "program": "dft", "known_error": "In our tests on 11 semiconductors with no atom heavier than tellurium, r²SCAN's split-off energies were typically 5% under the measured ones (in Carrier and Wei, arXiv:cond-mat/0403409), while its gaps are usually too narrow, and its spin splittings have had only one test against measurement (Sakano et al., arXiv:1205.3005)."}, "notes": ["The bands, and so the gap, were made self-consistent with spin–orbit coupling, with no atom moved.", "The crystal has an inversion, which with time reversal keeps every level twofold, so no band's spins are split.", "Coordinates of k are in the reciprocal axes of the conventional cell.", "The remaining notes are on the crystal's structure and ground state.", "The gap of a halide in r²SCAN is typically 25 to 35% too narrow, by our tests."], "structure": {"cell": {"a": 7.502, "b": 10.926, "c": 5.321}, "sites": [["Sr", "4g", 0, 0.25, 0.4527], ["Hf", "4a", 0.25, 0, 0], ["F", "8m", 0, 0.0756, 0.1535], ["F", "16o", 0.189, 0.1279, 0.7395]], "relaxed_in": "r²SCAN", "starting_structure": "a calculated one from the Open Quantum Materials Database"}, "values": {"r²SCAN_gap_without_the_coupling_eV": 8.04, "r²SCAN_gap_with_the_coupling_eV": 8.0, "valence_top_at": "zone-boundary point k = (0, 1, 0)", "conduction_bottom_at": "zone-boundary point k = (0, 1, 0)", "valence_spin_splitting_meV": 0, "valence_spin_splitting_coefficient_α_eV_Å": 0, "conduction_spin_splitting_meV": 0, "conduction_spin_splitting_coefficient_α_eV_Å": 0}, "ground_state": {"method": "r²SCAN", "program": "dft", "energy_above_hull_meV_per_atom": 0, "magnetic_order": "none"}, "notes_on_the_results": {"notes": ["Without the coupling, neither edge is a threefold level that lies clear of the other bands, so no split-off energy is given."]}, "run_times": {"this_property": ["r²SCAN+SOC single point with band energies (16 atoms, 54 k-points, with a search for the band edges over many further k-points): 16 s on 16 vCPUs (AMD EPYC)."]}}